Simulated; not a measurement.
{"series": "Guests put into the same voids of amorphous ZrB₂, in which only the guest changes", "guest": "Cu", "host": "amorphous ZrB₂", "what": "One extra Cu atom, put in turn into each cell's roomiest void and the roomiest that lies 4.5 Å or more from that, and the lowest way that was found out of the place in which it comes to rest. That can be the site of a host atom, which it has pushed away. These are single hops, often uphill or with neighbours moving too, and not a path across the film.", "method": "Plane-wave PAW DFT in our DFT code, in neutral cells at the host's own lattice, with a Gaussian smearing of 0.1 eV and no vibrational terms. r²SCAN relaxed the atoms to about 0.025 eV/Å, and ran climbing-image elastic bands to 0.06, at the one k-point (¼, ¼, ¼) and without the program's default test that a top has only one unstable direction. Its energies are single points with a search for lower electronic states, on a shifted 2×2×2 mesh, with a smooth cutoff centred on 510 eV, and are extrapolated to no smearing. PBEsol and RPBE have the same structures, scaled to the host's volume in that functional, with no relaxation or search of their own, so a very low barrier can come out negative. They start from r²SCAN's state, or for a foreign guest from V to Ni afresh, with a moment on it.", "search": "The learned potential PET-MAD-S 1.6 let the guest fall, up to six times, to any lower state that it found within 2 Å or behind a barrier under 0.3 eV. It then pulled it in up to 16 directions until it rested in a well 2 Å or more away, and relaxed up to six of those paths. r²SCAN ran up to four of the lowest. From r²SCAN's start, another learned potential then made bands to up to 32 points around the guest, and r²SCAN ran up to three of the lowest. Where r²SCAN met a lower start, both searches proposed again from there, for up to six rounds in all. r²SCAN's lowest band from the last start that moves the guest 1.8 Å or more is given, with any that ends in a well preferred.", "definitions": "The solution energy is the cell's with the guest, less the host's and that of an atom of the guest's element. Where the host relaxed to a lower state once the guest was taken out, that state is the reference (host_settled_by_eV). The barrier is the path's top over its start, and the top over the element is the sum of those two. Any settling of the glass along the path counts in its top and end. An element's reference is its crystal, relaxed in each functional: face-centred cubic Cu. A rate is (kT/h) exp(−barrier/kT), with that prefactor assumed, for a guest that is already at the start. It ignores the hop back, and so is no rate of diffusion. Neighbours lie within 0.45 Å of the sum of the two covalent radii. Charges and volumes are Bader's, and are null where the program warned of unstable basins at or beside the guest, and for Be, whose charges proved erratic. Moments are Hirshfeld's, and in a host that is otherwise no magnet a small one on the cell alone may be an artefact. atoms_near lists those within 3.6 Å of the guest, by their x, y and z from it in Å. band is at the one k-point, and gives each image's distance of the guest from its start in Å, and its energy in eV. Of the other bands, an unfinished one was usually stopped as too high, so its top is no saddle, and one to no well ends under 0.05 eV below its top. band's_warnings are the program's own codes. estimated_change_at_a_relaxed_volume_eV comes from the pressures and the bulk modulus, and isn't included in any value.", "lab_check": "This missed its check. It rests on three loose measurements of Cu's activation energy, with a mark of 25% on average. The last probably includes the energy of solution, and our mean top over the element is 58% under it. We found no value that we could use for amorphous Ta–N, Ta–Si–N, Ti–Si–N, W–N or a carbide. In 32 scored cases in metallic glasses the same barrier was on average 53% off, and too low in all. So these single hops' barriers and rates shouldn't be taken for those of long-range diffusion. No solution energy was checked.", "known_errors": "Sites differ, so in nitrides and carbides a case's mean solution energy has a standard error of about 0.24 eV (34% of its typical size), and its mean barrier one of 0.23 eV (18%). In other hosts those are 0.16 eV (26%) and 0.18 eV (16%). A missed path leaves a barrier too high, and a missed site leaves a solution energy too high and usually its barrier too low. A settling of the glass that no run exposed counts as binding, and leaves a solution energy too low. The later rounds of the search lowered the first round's top by over 0.1 eV in 161 of 791 voids. In 5% of hops the motion across the top is chiefly the host's, so the barrier of the guest's own step may differ. In 15 cases, a search twice as hard from another seed moved 90 solution energies by a mean of 0.24 eV (31% of their mean size): 22 down and 14 up by over 0.1 eV, and at worst by 2.0. It moved 88 barriers by a mean of 0.29 eV (22% of their mean size): 22 down and 24 up by over 0.1 eV, and at worst by 2.5. It moved those 15 cases' mean barriers by a mean of 0.16 eV (12% of their mean size). Going from the one k-point to the mesh moved 1309 barriers of voids and vacancies by a mean of 0.05 eV (5% of their mean size), and a 3×3×3 mesh then moved 16 voids' barriers by a mean of 0.02 eV (1% of their mean size). VASP's r²SCAN, on the same structures, differed from 23 barriers by a mean of 0.005 eV (0.5% of their mean size). The test of a top's order left 13 voids' barriers unchanged, 12 of them in metallic glasses. Three more, in trial cells of nitrides, gave no comparison, as the repeat found a lower start. No larger cell was tried.", "the_host": {"cells": "3 periodic cells with no surface, chosen from four or five for a low energy and no strong Bragg peak, though so small a cell can be partly ordered or demixed. Learned potentials quenched them from the melt (NEP89, under 1 GPa, at about 9 and 40 K/ps). The learned PET-MAD-S 1.6 annealed each briefly and kept whichever of 600 or more local disturbances, swaps of unlike atoms among them, lowered it, and r²SCAN relaxed it to about zero stress. Such a glass can still settle further, and a deposited film can be more porous, less pure or crystalline.", "atoms_in_a_cell": {"B": 80, "Zr": 40}, "in_r²SCAN_without_spin": {"density_g_cm3": 5.58, "one_cell's_rough_bulk_modulus_GPa": 190, "states_at_the_Fermi_level_per_eV_and_atom": 0.25, "mean_Bader_charges_e": {"B": -0.79, "Zr": 1.57}}}, "over_the_voids": {"solution_energy_eV": {"count": 6, "mean": {"r²SCAN": 0.12, "PBEsol": -0.08, "RPBE": 0.17}, "r²SCAN's_range": [-0.36, 0.54], "r²SCAN's_standard_error": 0.14, "methods'_agreement_beyond_0.05_eV": {"on_each_member's_sign": {"agree": 3, "disagree": 1, "too_close_to_tell": 2}, "on_each_pair's_order": {"agree": 13, "disagree": 0, "too_close_to_tell": 2}}}, "barrier_eV": {"count": 6, "mean": {"r²SCAN": 1.86, "PBEsol": 2.03, "RPBE": 1.79}, "r²SCAN's_range": [1.33, 2.4], "r²SCAN's_standard_error": 0.2, "methods'_agreement_beyond_0.05_eV": {"on_each_member's_sign": {"agree": 6, "disagree": 0}, "on_each_pair's_order": {"agree": 10, "disagree": 1, "too_close_to_tell": 4}}}, "top_over_the_element_eV": {"count": 6, "mean": {"r²SCAN": 1.98, "RPBE": 1.96}, "r²SCAN's_range": [1.27, 2.88], "r²SCAN's_standard_error": 0.22, "methods'_agreement_beyond_0.05_eV": {"on_each_member's_sign": {"agree": 6, "disagree": 0}, "on_each_pair's_order": {"agree": 14, "disagree": 0, "too_close_to_tell": 1}}}}, "voids": [{"cell": 1, "solution_energy_eV": {"r²SCAN": 0.48, "PBEsol": 0.35, "RPBE": 0.56}, "barrier_eV": {"r²SCAN": 2.4, "PBEsol": 2.51, "RPBE": 2.26}, "top_over_the_element_eV": {"r²SCAN": 2.88, "PBEsol": 2.86, "RPBE": 2.83}, "end_over_start_eV": {"r²SCAN": 1.67, "PBEsol": 1.73, "RPBE": 1.62}, "log10_of_the_hop's_rate_per_s": {"100 °C": {"r²SCAN": -19.5, "PBEsol": -21.0, "RPBE": -17.7, "spread": 3.3}, "400 °C": {"r²SCAN": -4.8, "PBEsol": -5.6, "RPBE": -3.8, "spread": 1.8}}, "in_r²SCAN": {"start's_distance_from_the_void_Å": 0.5, "at_the_start": {"neighbours": {"B": {"count": 4, "shortest_Å": 1.99, "mean_Å": 2.05}, "Zr": {"count": 6, "shortest_Å": 2.55, "mean_Å": 2.79}}, "charge_e": -0.56, "volume_Å³": 12.6, "moment_μB": 0.0}, "host_atoms_displaced_over_1_Å_at_the_start": {}, "rise_in_the_cell's_pressure_on_insertion_GPa": 1.58, "estimated_change_at_a_relaxed_volume_eV": {"solution_energy": -0.06, "barrier": -0.09}, "at_the_top": {"neighbours": {"B": {"count": 4, "shortest_Å": 1.86, "mean_Å": 2.16}, "Zr": {"count": 4, "shortest_Å": 2.39, "mean_Å": 2.64}}, "charge_e": -0.35, "volume_Å³": 12.7, "moment_μB": 0.0}, "moving_most_across_the_top": "the guest", "at_the_end": {"neighbours": {"B": {"count": 5, "shortest_Å": 2.08, "mean_Å": 2.17}, "Zr": {"count": 5, "shortest_Å": 2.4, "mean_Å": 2.72}}, "charge_e": -0.35, "volume_Å³": 11.4, "moment_μB": 0.0}, "jump_Å": 2.66, "neighbours_left_behind": 5, "other_atoms_that_moved_over_1_Å": [], "band": [[0.0, 0.0], [0.3, 0.42], [0.9, 1.52], [1.6, 2.24], [2.1, 2.0], [2.5, 1.6], [2.7, 1.47]], "other_bands'_tops_eV": ["2.24", "2.24", "2.35", "2.37", "2.61 (unfinished)"], "moved_with_spin": false, "rise_in_the_cell's_pressure_from_start_to_top_GPa": 0.98}}, {"cell": 1, "solution_energy_eV": {"r²SCAN": 0.18, "PBEsol": -0.06, "RPBE": 0.19}, "barrier_eV": {"r²SCAN": 1.47, "PBEsol": 1.81, "RPBE": 1.44}, "top_over_the_element_eV": {"r²SCAN": 1.64, "PBEsol": 1.76, "RPBE": 1.63}, "end_over_start_eV": {"r²SCAN": 1.06, "PBEsol": 1.58, "RPBE": 1.12}, "log10_of_the_hop's_rate_per_s": {"100 °C": {"r²SCAN": -6.9, "PBEsol": -11.6, "RPBE": -6.6, "spread": 5.0}, "400 °C": {"r²SCAN": 2.2, "PBEsol": -0.4, "RPBE": 2.3, "spread": 2.7}}, "in_r²SCAN": {"start's_distance_from_the_void_Å": 0.9, "at_the_start": {"neighbours": {"B": {"count": 5, "shortest_Å": 1.97, "mean_Å": 2.22}, "Zr": {"count": 5, "shortest_Å": 2.58, "mean_Å": 2.78}}, "charge_e": -0.4, "volume_Å³": 14.1, "moment_μB": 0.0}, "host_atoms_displaced_over_1_Å_at_the_start": {"B": 1}, "rise_in_the_cell's_pressure_on_insertion_GPa": 1.16, "estimated_change_at_a_relaxed_volume_eV": {"solution_energy": -0.03, "barrier": -0.15}, "at_the_top": {"neighbours": {"B": {"count": 5, "shortest_Å": 1.94, "mean_Å": 2.11}, "Zr": {"count": 5, "shortest_Å": 2.58, "mean_Å": 2.92}}, "charge_e": -0.18, "volume_Å³": 13.3, "moment_μB": 0.0, "atoms_near": "B -1.40 1.02 -0.87; B 1.75 -0.68 0.74; B 1.87 0.92 0.35; B -1.85 0.97 0.79; B 1.15 0.62 1.86; Zr -0.40 -1.56 2.02; Zr 0.64 1.08 -2.49; B -1.94 0.23 -2.20; Zr -0.33 2.92 0.28; Zr 1.37 -2.71 -0.51; B -1.14 -2.88 -0.04; Zr -2.94 -1.23 0.06; B 2.20 -1.99 1.60"}, "moving_most_across_the_top": "the guest", "at_the_end": {"neighbours": {"B": {"count": 5, "shortest_Å": 1.98, "mean_Å": 2.07}, "Zr": {"count": 5, "shortest_Å": 2.69, "mean_Å": 2.98}}, "charge_e": -0.22, "volume_Å³": 13.5, "moment_μB": 0.0}, "jump_Å": 2.2, "neighbours_left_behind": 5, "other_atoms_that_moved_over_1_Å": ["B 1.8", "B 1.1"], "band": [[0.0, 0.0], [0.0, 0.14], [0.2, 0.52], [0.4, 0.88], [0.9, 1.45], [1.4], [1.8, 1.55], [2.0, 1.36], [2.2, 1.22]], "other_bands'_tops_eV": ["1.68", "2.40", "2.70", "2.83 (unfinished)", "3.07 (unfinished)"], "moved_with_spin": false, "rise_in_the_cell's_pressure_from_start_to_top_GPa": 1.64}}, {"cell": 2, "solution_energy_eV": {"r²SCAN": -0.36, "PBEsol": -0.56, "RPBE": -0.32}, "barrier_eV": {"r²SCAN": 2.22, "PBEsol": 2.47, "RPBE": 2.17}, "top_over_the_element_eV": {"r²SCAN": 1.86, "PBEsol": 1.91, "RPBE": 1.85}, "end_over_start_eV": {"r²SCAN": 0.9, "PBEsol": 1.03, "RPBE": 0.96}, "log10_of_the_hop's_rate_per_s": {"100 °C": {"r²SCAN": -17.1, "PBEsol": -20.4, "RPBE": -16.5, "spread": 3.9}, "400 °C": {"r²SCAN": -3.5, "PBEsol": -5.3, "RPBE": -3.1, "spread": 2.2}}, "in_r²SCAN": {"start's_distance_from_the_void_Å": 0.1, "at_the_start": {"neighbours": {"B": {"count": 3, "shortest_Å": 2.08, "mean_Å": 2.2}, "Zr": {"count": 6, "shortest_Å": 2.63, "mean_Å": 2.78}}, "charge_e": -0.59, "volume_Å³": 14.4, "moment_μB": 0.0}, "host_atoms_displaced_over_1_Å_at_the_start": {}, "rise_in_the_cell's_pressure_on_insertion_GPa": 0.8, "estimated_change_at_a_relaxed_volume_eV": {"solution_energy": -0.02, "barrier": -0.09}, "at_the_top": {"neighbours": {"B": {"count": 2, "shortest_Å": 1.95, "mean_Å": 2.01}, "Zr": {"count": 5, "shortest_Å": 2.36, "mean_Å": 2.85}}, "charge_e": -0.62, "volume_Å³": 16.4, "moment_μB": 0.0}, "moving_most_across_the_top": "the guest", "at_the_end": {"neighbours": {"B": {"count": 4, "shortest_Å": 2.09, "mean_Å": 2.21}, "Zr": {"count": 5, "shortest_Å": 2.45, "mean_Å": 2.68}}, "charge_e": -0.62, "volume_Å³": 14.2, "moment_μB": 0.0}, "jump_Å": 3.1, "neighbours_left_behind": 6, "other_atoms_that_moved_over_1_Å": [], "band": [[0.0, 0.0], [0.3, 0.14], [0.7, 0.31], [1.1, 0.6], [1.5, 1.54], [2.0, 2.15], [2.5, 1.64], [2.8, 1.08], [3.1, 0.8]], "other_bands'_tops_eV": ["2.15", "2.61 (unfinished)", "2.95 (unfinished)", "3.12 (unfinished)"], "moved_with_spin": false, "rise_in_the_cell's_pressure_from_start_to_top_GPa": 1.3}}, {"cell": 2, "solution_energy_eV": {"r²SCAN": 0.54, "PBEsol": 0.38, "RPBE": 0.62}, "barrier_eV": {"r²SCAN": 1.46, "PBEsol": 1.54, "RPBE": 1.4}, "top_over_the_element_eV": {"r²SCAN": 2.0, "PBEsol": 1.92, "RPBE": 2.02}, "end_over_start_eV": {"r²SCAN": 0.05, "PBEsol": 0.06, "RPBE": 0.06}, "log10_of_the_hop's_rate_per_s": {"100 °C": {"r²SCAN": -6.8, "PBEsol": -7.9, "RPBE": -6.0, "spread": 1.9}, "400 °C": {"r²SCAN": 2.2, "PBEsol": 1.6, "RPBE": 2.7, "spread": 1.1}}, "in_r²SCAN": {"start's_distance_from_the_void_Å": 0.3, "at_the_start": {"neighbours": {"B": {"count": 5, "shortest_Å": 2.03, "mean_Å": 2.15}, "Zr": {"count": 5, "shortest_Å": 2.54, "mean_Å": 2.72}}, "charge_e": -0.39, "volume_Å³": 12.4, "moment_μB": 0.0}, "host_atoms_displaced_over_1_Å_at_the_start": {}, "rise_in_the_cell's_pressure_on_insertion_GPa": 1.26, "estimated_change_at_a_relaxed_volume_eV": {"solution_energy": -0.04, "barrier": -0.03}, "at_the_top": {"neighbours": {"B": {"count": 5, "shortest_Å": 2.06, "mean_Å": 2.11}, "Zr": {"count": 5, "shortest_Å": 2.57, "mean_Å": 2.76}}, "charge_e": -0.4, "volume_Å³": 12.8, "moment_μB": 0.0, "atoms_near": "B -1.97 0.43 -0.41; B 0.24 -1.73 -1.15; B 1.75 1.05 -0.48; B 1.29 0.14 -1.71; B -1.28 -0.80 -1.57; Zr -0.23 -2.16 1.38; Zr -0.39 1.71 -1.94; Zr 1.54 0.67 2.04; Zr -1.27 2.20 1.24; B 1.37 2.48 0.21; B -2.70 -1.15 -0.28; Zr 2.70 -1.41 -0.70; B 0.77 -3.24 -0.43; B 2.18 -1.76 2.00; B -2.62 2.14 -0.84; B -1.18 0.69 3.28"}, "moving_most_across_the_top": "B, 2.1 Å from the guest", "at_the_end": {"neighbours": {"B": {"count": 4, "shortest_Å": 2.05, "mean_Å": 2.1}, "Zr": {"count": 5, "shortest_Å": 2.54, "mean_Å": 2.73}}, "charge_e": -0.43, "volume_Å³": 13.2, "moment_μB": 0.0}, "jump_Å": 2.32, "neighbours_left_behind": 6, "other_atoms_that_moved_over_1_Å": ["B 2.2"], "band": [[0.0, 0.0], [0.3, 0.24], [0.7, 0.56], [1.1, 0.83], [1.5, 1.11], [1.8, 1.15], [2.0, 1.25], [2.2, 1.49], [2.3, 1.19], [2.3, 0.33], [2.3, 0.08]], "other_bands'_tops_eV": ["2.04", "1.83 (unfinished)", "1.86 (unfinished)", "3.18 (unfinished)", "3.51 (unfinished)"], "moved_with_spin": false, "rise_in_the_cell's_pressure_from_start_to_top_GPa": 0.48}}, {"cell": 3, "solution_energy_eV": {"r²SCAN": -0.06, "PBEsol": -0.27, "RPBE": 0.03}, "barrier_eV": {"r²SCAN": 1.33, "PBEsol": 1.51, "RPBE": 1.22}, "top_over_the_element_eV": {"r²SCAN": 1.27, "PBEsol": 1.24, "RPBE": 1.25}, "end_over_start_eV": {"r²SCAN": 0.87, "PBEsol": 1.24, "RPBE": 0.89}, "log10_of_the_hop's_rate_per_s": {"100 °C": {"r²SCAN": -5.1, "PBEsol": -7.5, "RPBE": -3.6, "spread": 3.9}, "400 °C": {"r²SCAN": 3.2, "PBEsol": 1.8, "RPBE": 4.0, "spread": 2.2}}, "in_r²SCAN": {"start's_distance_from_the_void_Å": 0.2, "at_the_start": {"neighbours": {"B": {"count": 6, "shortest_Å": 2.1, "mean_Å": 2.22}, "Zr": {"count": 5, "shortest_Å": 2.54, "mean_Å": 2.7}}, "charge_e": -0.26, "volume_Å³": 11.6, "moment_μB": 0.0}, "host_atoms_displaced_over_1_Å_at_the_start": {}, "rise_in_the_cell's_pressure_on_insertion_GPa": 1.02, "estimated_change_at_a_relaxed_volume_eV": {"solution_energy": -0.02, "barrier": -0.08}, "at_the_top": {"neighbours": {"B": {"count": 4, "shortest_Å": 1.99, "mean_Å": 2.11}, "Zr": {"count": 6, "shortest_Å": 2.49, "mean_Å": 2.91}}, "charge_e": -0.25, "volume_Å³": 13.2, "moment_μB": 0.0}, "moving_most_across_the_top": "Zr, 2.6 Å from the guest", "at_the_end": {"neighbours": {"B": {"count": 4, "shortest_Å": 2.02, "mean_Å": 2.08}, "Zr": {"count": 6, "shortest_Å": 2.46, "mean_Å": 2.85}}, "charge_e": -0.43, "volume_Å³": 13.6, "moment_μB": 0.0}, "jump_Å": 2.26, "neighbours_left_behind": 7, "other_atoms_that_moved_over_1_Å": ["B 1.0"], "band": [[0.0, 0.0], [0.1, 0.21], [0.5, 0.72], [1.2, 1.15], [1.5, 1.13], [1.7, 1.34], [2.1, 1.13], [2.3, 0.99]], "other_bands'_tops_eV": ["1.34", "1.48", "1.48", "1.90", "2.20 (unfinished)"], "moved_with_spin": false, "rise_in_the_cell's_pressure_from_start_to_top_GPa": 1.13}}, {"cell": 3, "solution_energy_eV": {"r²SCAN": -0.06, "PBEsol": -0.32, "RPBE": -0.04}, "end_over_start_eV": {"PBEsol": 2.04, "RPBE": 1.96}, "log10_of_the_hop's_rate_per_s": {"100 °C": {"r²SCAN": -18.1, "PBEsol": -18.9, "RPBE": -17.3, "spread": 1.6}, "400 °C": {"r²SCAN": -4.0, "PBEsol": -4.5, "RPBE": -3.6, "spread": 0.9}}, "host_settled_by_eV": {"r²SCAN": 0.2}, "in_r²SCAN": {"start's_distance_from_the_void_Å": 0.7, "at_the_start": {"neighbours": {"B": {"count": 5, "shortest_Å": 2.03, "mean_Å": 2.15}, "Zr": {"count": 6, "shortest_Å": 2.63, "mean_Å": 2.97}}, "charge_e": -0.23, "volume_Å³": 12.8, "moment_μB": 0.0}, "host_atoms_displaced_over_1_Å_at_the_start": {}, "rise_in_the_cell's_pressure_on_insertion_GPa": 0.98, "estimated_change_at_a_relaxed_volume_eV": {"solution_energy": -0.06, "barrier": -0.07}, "at_the_top": {"neighbours": {"B": {"count": 3, "shortest_Å": 2.0, "mean_Å": 2.14}, "Zr": {"count": 4, "shortest_Å": 2.37, "mean_Å": 2.73}}, "charge_e": -0.52, "volume_Å³": 15.5, "moment_μB": 0.0, "atoms_near": "B 0.48 1.48 1.26; B 0.72 1.84 -0.37; Zr -1.39 -0.99 -1.65; B 0.48 0.93 -2.18; B -1.00 1.27 2.08; Zr 2.59 -0.01 0.47; Zr -0.09 -1.13 2.40; B 1.79 -1.65 -1.57; B 2.05 0.07 -2.11; Zr 0.86 -3.15 0.07; B 0.88 2.75 -1.71; B -3.15 0.64 -1.19"}, "moving_most_across_the_top": "the guest", "at_the_end": {"neighbours": {"B": {"count": 5, "shortest_Å": 2.08, "mean_Å": 2.17}, "Zr": {"count": 4, "shortest_Å": 2.43, "mean_Å": 2.69}}, "charge_e": -0.46, "volume_Å³": 14.1, "moment_μB": 0.0}, "jump_Å": 2.87, "neighbours_left_behind": 8, "other_atoms_that_moved_over_1_Å": [], "band": [[0.0, 0.0], [0.2, 0.1], [0.7, 0.95], [1.3, 1.94], [2.0, 2.26], [2.6, 2.01], [2.9, 1.89]], "other_bands'_tops_eV": ["2.26", "2.26", "2.73 (unfinished)", "2.78 (unfinished)", "2.78 (unfinished)", "3.21 (unfinished)"], "moved_with_spin": false, "rise_in_the_cell's_pressure_from_start_to_top_GPa": 0.69}}], "run_times": ["a search for paths on the learned potential PET-MAD-S 1.6 (121 atoms): 2,774 s on 16 vCPUs (Intel Xeon).", "r²SCAN relaxations and elastic bands in our DFT code, for a guest in a void, 14 runs (121 atoms): 32 to 94 s each on one H200.", "searches for saddles and their ends with a learned potential, and not DFT, 7 runs (121 atoms): 61 to 132 s each on one shared H100.", "searches for lower electronic states, and single points in r²SCAN, PBEsol and RPBE, in our DFT code, 8 runs (120 to 121 atoms): 20 to 60 s each on one H200.", "a search for paths on the learned potential PET-MAD-S 1.6 (121 atoms): 1,878 s on 4 vCPUs (AMD EPYC).", "r²SCAN relaxation of an element's crystal in our DFT code (1 atoms): 9 s on 8 vCPUs (AMD EPYC).", "PBEsol relaxation of an element's crystal in our DFT code (1 atoms): 7 s on 8 vCPUs (AMD EPYC).", "RPBE relaxation of an element's crystal in our DFT code (1 atoms): 8 s on 8 vCPUs (AMD EPYC).", "searches for lower electronic states, and single points in r²SCAN, PBEsol and RPBE, in our DFT code, 2 runs (120 atoms): 23 to 24 s each on one H100."]}